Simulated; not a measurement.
{"formula": "LiBr", "space_group": "Fm-3m", "property": "large polarons", "method": {"name": "r²SCAN, by Fröhlich's model and Feynman's solution of it, from the band masses, the Born charges and the vibrations at Γ", "program": "dft", "known_error": "In our tests on six simple semiconductors and halides, the electrons' coupling lay within 20% of the value that follows from measurements in five (listed by Devreese, arXiv:cond-mat/0004497) and was half of it in CuCl (whose measured phonon we took from memory), and holes, edges of d or f bands and compounds of Pb, Bi or Po weren't tested."}, "notes": ["Spin–orbit coupling is left out. Where an edge is made of the levels of Br, other than s levels, it can change that carrier's mass severalfold, and the other values change with the mass.", "Masses are in electron masses, at the polar phonons' energy from each band edge, and α is the Fröhlich coupling. The model leaves out short-range forces, which can trap a carrier whatever its α.", "Here k is in the reciprocal vectors of the cell that is given.", "The remaining notes are on the crystal's structure and ground state.", "A real form can lie above another if it is made at high pressure or temperature. DFT can also misrank two forms, as r²SCAN puts rutile above anatase, and hcp Co above bcc.", "The gap of a halide in r²SCAN is typically 25 to 35% too narrow, by our tests."], "caution": "The crystal's structure or ground state is in some doubt; see the notes after the results.", "values": {"electron_frohlich_coupling": 2.63, "electron_polaron_binding_meV": 113, "electron_polaron_mass_m_e": 0.63, "hole_frohlich_coupling": null, "hole_polaron_binding_meV": null, "hole_polaron_mass_m_e": null, "mean_longitudinal_polar_phonon_meV": 41}, "structure": {"cell": {"a": 5.48}, "sites": [["Li", "4a", 0, 0, 0], ["Br", "4b", 0.5, 0.5, 0.5]], "relaxed_in": "r²SCAN", "starting_structure": "a measured one from the Crystallography Open Database"}, "ground_state": {"method": "r²SCAN", "program": "dft", "energy_above_hull_meV_per_atom": 7, "magnetic_order": "none"}, "notes_on_the_results": {"notes": ["ε∞ is 3.22 and ε₀ is 14.3, and 1/ε∞ − 1/ε₀, as a mean over directions, is 0.241. The longitudinal polar modes that screen most lie at about 41 meV.", "Electrons, at Γ: the conductivity mass is 0.37, and α uses ⟨√m⟩² = 0.36. Summed over the polar modes, α is 2.63, and with a mean phonon of 41 meV the length √(ħ/2mω) is 15.9 Å. The polaron is bound by 113 meV, and its mass is 0.63.", "Holes, at a point near k = (0.12, 0.12, 0): the conductivity mass is 1.4, and α uses ⟨√m⟩² = 2.9. Summed over the polar modes, α is 7.44, and with a mean phonon of 41 meV the length √(ħ/2mω) is 5.6 Å. The polaron is bound by 365 meV, and its mass is 54. With the band's anisotropy, the coupling adds to the polaron's mass, to first order, as α = 10.43 would in a round band. By direction and band, the masses run from about 0.50 to 15 or more, so one mass stands for them only roughly. The polaron's binding and mass are unsure, since so strongly coupled a carrier may well trap itself and hop, which a large polaron's model doesn't describe. The conductivity mass and the polaron's mass are unsure, since they depend on how the band is interpolated and averaged between the calculated directions. None of these numbers for the holes counts as a value, since in some directions their band turns back short of the energy at which its mass is fitted, so that the fitted masses jump from one direction to the next.", "Each band within 0.12 eV of an edge is calculated out to 0.4 Å⁻¹ from it, and interpolated smoothly between the calculated directions. The conductivity mass is from the carriers' mean squared speed in those bands, by Boltzmann's weights. Their kT is set to two fifths of the phonons' energy, so that a parabolic band's current would be carried at that energy.", "For the coupling and the range of masses, a band is taken as a parabola in each direction, which understates α and the polaron's mass where it flattens further out. Where it doesn't reach the phonons' energy, the parabola is fitted where it comes nearest to that, and is rough. In the coupling, a split-off band counts by its Boltzmann factor at 300 K, or is left out if it's over 0.04 eV away and flat in some direction. A polaron's mass is the conductivity mass times the factor that Feynman's whole solution gives for the ellipsoid that best fits its band.", "The remaining notes are on the crystal's structure and ground state.", "The crystal lies 7 meV per atom above another structure of this formula, one from the Materials Project in space group P6_3mc.", "The competing phase LiBr in space group P6_3mc has its ions in tetrahedra, and isn't the usual form, which is rock salt."]}, "run_times": {"this_property": ["r²SCAN DFPT Γ-point phonons, permittivity and Born charges with their ground state (2 atoms, 6×6×6 k-mesh, further k-points of its own for the field's response): 5 s on 4 vCPUs (AMD EPYC).", "r²SCAN single point with band energies, 3 runs (2 atoms, 6×6×6 k-mesh): from 3 s (bands at 49 k-points) to 4 s (bands at 99 k-points) on 4 vCPUs (Intel Xeon), summing to 10 s.", "Together these used 60 vCPU-seconds."]}}